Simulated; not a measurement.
{"formula": "MgAl2O4", "space_group": "Pnma", "property": "electric field gradients and quadrupole couplings", "method": {"name": "r²SCAN", "program": "dft", "known_error": "In our tests on 74 crystals, 83 quadrupole couplings of various elements lay typically 10% from the measured ones, and within 25% four times in five, though small ones can be far off."}, "notes": ["The gradients are for atoms at rest. Vzz is the tensor's principal value of largest size. A coupling is the size of eQVzz/h, for the isotope's tabulated quadrupole moment Q (Stone, IAEA, INDC(NDS)-0833, 2021). A site's number counts its element's sites in the structure's order.", "The remaining notes are on the crystal's structure and ground state.", "The measured crystal that matches it was made under high pressure, and may be only metastable at normal pressure.", "A real form can lie above another if it is made at high pressure or temperature. DFT can also misrank two forms, as r²SCAN puts rutile above anatase, and hcp Co above bcc.", "The gap in r²SCAN is typically 20 to 30% too narrow, by our tests."], "caution": "Some of these results are doubtful; see the notes after them.", "values": {"sites": {"Mg": {"Vzz_1e21_V_per_m2": 0.64, "asymmetry": 0.18, "isotope": "25Mg", "quadrupole_coupling_size_MHz": 3.08, "highest_NQR_line_MHz": 0.919}, "Al1": {"Vzz_1e21_V_per_m2": -1.42, "asymmetry": 0.13, "Vzz_axis": "towards a neighbouring O", "isotope": "27Al", "quadrupole_coupling_size_MHz": 5.04, "highest_NQR_line_MHz": 1.51}, "Al2": {"Vzz_1e21_V_per_m2": 0.95, "asymmetry": 0.74, "Vzz_axis": "towards a neighbouring O", "isotope": "27Al", "quadrupole_coupling_size_MHz": 3.36, "highest_NQR_line_MHz": 0.927}, "O1": {"Vzz_1e21_V_per_m2": -0.88, "asymmetry": 0.97, "isotope": "17O", "quadrupole_coupling_size_MHz": 0.547, "highest_NQR_line_MHz": 0.145}, "O2": {"Vzz_1e21_V_per_m2": -1.51, "asymmetry": 0.46, "isotope": "17O", "quadrupole_coupling_size_MHz": 0.935, "highest_NQR_line_MHz": 0.27}, "O3": {"Vzz_1e21_V_per_m2": -2.45, "asymmetry": 0.51, "isotope": "17O", "quadrupole_coupling_size_MHz": 1.52, "highest_NQR_line_MHz": 0.436}, "O4": {"Vzz_1e21_V_per_m2": 2.55, "asymmetry": 0.7, "isotope": "17O", "quadrupole_coupling_size_MHz": 1.58, "highest_NQR_line_MHz": 0.439}}}, "structure": {"cell": {"a": 8.661, "b": 2.784, "c": 9.932}, "sites": [["Mg", "4c", 0.2451, 0.25, 0.1524], ["Al", "4c", 0.0585, 0.25, 0.3834], ["Al", "4c", 0.0868, 0.25, 0.8967], ["O", "4c", 0.0883, 0.25, 0.5706], ["O", "4c", 0.2992, 0.25, 0.8315], ["O", "4c", 0.3799, 0.25, 0.5292], ["O", "4c", 0.4638, 0.25, 0.2838]], "relaxed_in": "r²SCAN", "starting_structure": "a measured one from the Crystallography Open Database"}, "ground_state": {"method": "r²SCAN", "program": "dft", "energy_above_hull_meV_per_atom": 90, "magnetic_order": "none"}, "notes_on_the_results": {"notes": ["By Löwdin's projections, Al1's p orbital along the axis of Vzz holds 0.45 electrons, and the two across it 0.44 each on average; Al2's p orbital along the axis of Vzz holds 0.45 electrons, and the two across it 0.44 each on average. These counts move charge from anions to cations, so they compare only between sites with like neighbours, and to about 0.03 electron. So small an imbalance says little about the gradient.", "Where the asymmetry is near 1, Vzz's sign and axis say little.", "The remaining notes are on the crystal's structure and ground state.", "The crystal lies 90 meV per atom above another structure of this formula, a measured one (COD 9005807) in space group Fd-3m."]}, "run_times": {"this_property": ["r²SCAN single point with electric field gradients (28 atoms, 162 k-points): 8 s on 16 vCPUs (AMD EPYC).", "r²SCAN single point (28 atoms, 162 k-points): 14 s on 16 vCPUs (AMD EPYC).", "Together these used 5.9 vCPU-minutes."]}}